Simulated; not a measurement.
{"formula": "Cs2H6TeO6Cl2", "space_group": "P2_1/c", "property": "relaxed structure and formation energy", "method": {"name": "r²SCAN", "program": "dft", "known_error": "On oxides and halides in our tests, it missed measured formation enthalpies by 0.07 eV per atom and volumes by 1% on average. Its competing phases and elements may have used any of our builds. Put on one zero, their energies agreed within 0.13 meV per atom in nine of ten, but about one magnetic run in fifty ended in another state."}, "notes": ["A learned potential took the relaxation's first steps, and DFT finished it. No distortion of lower symmetry was looked for, except any that an order of spins or orbitals brings, so the crystal may be unstable against one.", "The values with spin–orbit coupling rest on a further run, with no atom moved. All the others leave it out.", "The hull is built from a list of measured and predicted phases of these elements, in the same method. Most of those were relaxed by a learned potential and then loosely by DFT, which in a few left the potential's cell as it was.", "The formation energy leaves out zero-point energy, which matters with so much hydrogen.", "A label such as H1 counts that element's sites, in the structure's order.", "Our list of phases has no other structure of this formula, so none was compared.", "The gap in r²SCAN is typically 20 to 30% too narrow, by our tests."], "values": {"formation_energy_eV_per_atom": -1.325, "energy_above_hull_meV_per_atom": 0, "cohesive_energy_eV_per_atom": 3.52, "band_gap_eV": 4.29, "gap_is_direct": true, "least_direct_gap_eV": 4.29, "density_g_per_cm3": 3.55, "volume_Å3_per_atom": 15.59, "magnetic_order": "none", "formation_energy_with_spin_orbit_eV_per_atom": -1.321, "band_gap_with_spin_orbit_eV": 4.28, "least_direct_gap_with_spin_orbit_eV": 4.28, "dimensions_of_bonding": 3, "is_polar": false, "nearest_neighbours_Å": {"H–O": 0.98, "Te–O": 1.92, "H–Cl": 2.07, "Cs–O": 3.19}, "neighbours": {"Cs": "7 O at 3.19 to 3.62 Å and 4 Cl at 3.45 to 3.80 Å", "H1 and H2": "1 O at 0.98 to 0.99 Å, facing 1 Cl at 2.07 to 2.24 Å (O–H···Cl 162 to 170°)", "H3": "1 O at 0.98 Å, facing 1 Cl at 2.26 Å (O–H···Cl 161°)", "Te": "6 O (2 at 1.92, 2 at 1.93 and 2 at 1.94 Å) [TeO₆ octahedron]", "Cl": "1 H at 2.07 Å (bonded to another atom) and 4 Cs at 3.45 to 3.80 Å", "O1 and O3": "1 H at 0.98 to 0.99 Å, 1 Te at 1.92 to 1.93 Å and 2 Cs at 3.19 to 3.48 Å", "O2": "1 H at 0.98 Å, 1 Te at 1.94 Å and 3 Cs (1 at 3.42, 1 at 3.61 and 1 at 3.62 Å)"}, "lowest_mixture_of_other_formulas": [{"formula": "H6TeO6", "space_group": "P2_1/c", "share_of_atoms": 0.765, "formation_energy_eV_per_atom": -1.032, "structure_is_from": "the Materials Project"}, {"formula": "CsCl", "space_group": "Pm-3m", "share_of_atoms": 0.235, "formation_energy_eV_per_atom": -2.248, "structure_is_from": "the Materials Project"}], "energy_above_that_mixture_meV_per_atom": -7}, "structure": {"cell": {"a": 6.282, "b": 11.19, "c": 7.923, "beta": 107.84}, "sites": [["Cs", "4e", 0.2416, 0.1301, 0.5576], ["H", "4e", 0.1556, 0.643, 0.3315], ["H", "4e", 0.2188, 0.6534, 0.7], ["H", "4e", 0.3821, 0.0795, 0.0744], ["Te", "2a", 0, 0, 0], ["Cl", "4e", 0.3773, 0.6692, 0.1877], ["O", "4e", 0.0168, 0.6406, 0.3654], ["O", "4e", 0.1734, 0.5723, 0.7213], ["O", "4e", 0.2643, 0.0674, 0.9613]], "relaxed_in": "r²SCAN", "before_relaxation": {"source": "a calculated one from the Open Quantum Materials Database", "space_group": "P2_1/c", "cell": {"a": 6.215, "b": 11.017, "c": 7.782, "beta": 107.82}, "sites": [["Cs", "4e", 0.2457, 0.1263, 0.5583], ["H", "4e", 0.1552, 0.649, 0.3278], ["H", "4e", 0.2245, 0.6567, 0.7063], ["H", "4e", 0.3896, 0.0828, 0.0765], ["Te", "2a", 0, 0, 0], ["Cl", "4e", 0.3786, 0.6717, 0.1904], ["O", "4e", 0.0131, 0.6459, 0.3634], ["O", "4e", 0.1761, 0.5733, 0.7291], ["O", "4e", 0.2705, 0.0679, 0.9589]]}}, "measured": ["Measured at an unlisted temperature: a = 6.243 Å, b = 11.154 Å, c = 7.862 Å and β = 107.48° (Averbuch-Pouchot, Zeitschrift für Kristallographie, 1988; COD 1008451). The relaxed volume is 1.5% larger. In the measured cell, the relaxed fractional coordinates put every atom but H within 0.05 Å of its measured place, and every H within 0.38 Å. A measured place of H is often rough, above all where it was found with X-rays, which hardly see H and put it too near the atom that it is bonded to."], "notes_on_the_results": {"notes": ["The formation energy is relative to bcc Cs, H₂ molecules, trigonal Te, Cl₂ molecules and O₂ molecules.", "The relaxed crystal is itself among the listed phases, one from the Materials Project, and the Materials Project or the COD lists a sample in its space group.", "No moments survive from a start with parallel spins.", "The band gap is direct, at Γ."]}, "run_times": {"relaxation_and_ground_state": ["The learned potential PET-MAD, first guess at the structure, which DFT may not use (34 atoms): 12 s on 4 vCPUs (AMD EPYC).", "r²SCAN single point, 2 runs (34 atoms): 7 s (90 k-points) and 14 s (20 k-points, spin-polarised) on 16 vCPUs.", "r²SCAN single point (34 atoms, 12 k-points): 13 s on 4 vCPUs (Intel Xeon).", "r²SCAN relaxation (34 atoms, 20 k-points, 6 steps): 15 s on 16 vCPUs (Intel Xeon).", "r²SCAN single point with band energies, 2 runs (34 atoms, 20 k-points): 12 s (bands at 16 k-points) and 27 s (bands at 59 k-points) on 16 vCPUs (Intel Xeon).", "r²SCAN+SOC single point with band energies (34 atoms, 12 k-points, bands at 14 k-points): 30 s on 16 vCPUs (Intel Xeon).", "Together these used 30 vCPU-minutes."]}}